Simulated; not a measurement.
{"formula": "FePd9Sn2", "space_group": "P4/mmm", "property": "relaxed structure and formation energy", "method": {"name": "r²SCAN", "program": "dft", "known_error": "On magnetic metals in our tests, it missed measured formation enthalpies by 0.08 eV per atom and volumes by 2% on average. Its competing phases and elements may have used any of our builds. Put on one zero, their energies agreed within 0.13 meV per atom in nine of ten, but about one magnetic run in fifty ended in another state."}, "notes": ["A learned potential took the relaxation's first steps, and DFT finished it. No distortion of lower symmetry was looked for, except any that an order of spins or orbitals brings, so the crystal may be unstable against one.", "The values with spin–orbit coupling rest on a further run, with no atom moved and the spins started along c. All the others leave it out.", "The hull is built from a list of measured and predicted phases of these elements, in the same method. Most of those were relaxed by a learned potential and then loosely by DFT, which in a few left the potential's cell as it was.", "In our tests the cohesive energies of 22 transition metals missed by 0.4 eV per atom on average, and a compound carries its elements' errors in proportion.", "The states at the Fermi level are averaged over about 0.1 eV.", "A label such as Pd1 counts that element's sites, in the structure's order.", "Our list of phases has no other structure of this formula, so none was compared.", "r²SCAN puts the magnetic metals Cr, Fe and Co too low in energy beside many of their compounds, so one that has been made can seem unstable, most of all where that element is among its competing phases. In our tests, the formation energies of CoSb, Co₂P, Zr₂Co, HfCo₂, FeGe, FeSi and Cr₃Si lay about 0.1 to 0.2 eV per atom above measured ones, but those of Pt's alloys with Cr or Fe (CrPt₃, FePt, FePt₃ and Fe₃Pt) lay about as far below. r²SCAN puts grey tin, the reference for Sn, about 0.1 eV per atom too far below white tin, the metal (against the real difference in Mehl et al., arXiv:2010.07168). So a metal's formation energy can be about 0.1 eV too high for each Sn atom, as our fit to measured intermetallics also finds, with a wide scatter. That changes its energy above the hull only where elemental Sn is a competing phase.", "r²SCAN can give a metal moments that are too large, or that the real one lacks, and can choose the wrong order."], "values": {"formation_energy_eV_per_atom": -0.369, "energy_above_hull_meV_per_atom": 17, "cohesive_energy_eV_per_atom": 4.38, "band_gap_eV": 0.0, "states_at_fermi_level_per_eV_per_atom": 0.46, "unenhanced_sommerfeld_coefficient_mJ_per_K2_per_mol_of_atoms": 1.09, "density_g_per_cm3": 11.18, "volume_Å3_per_atom": 15.49, "magnetic_order": "ferromagnetic", "kind_of_order_is_decided_in_this_method": true, "net_moment_μB_per_formula_unit": 4.72, "formation_energy_with_spin_orbit_eV_per_atom": -0.365, "band_gap_with_spin_orbit_eV": 0.0, "states_at_fermi_level_with_spin_orbit_per_eV_per_atom": 0.46, "dimensions_of_bonding": 3, "is_polar": false, "nearest_neighbours_Å": {"Fe–Pd": 2.72, "Pd–Pd": 2.72, "Pd–Sn": 2.81}, "neighbours": {"Fe": "12 Pd (8 at 2.72 and 4 at 2.81 Å) [cuboctahedron]", "Pd1": "8 Pd at 2.72 Å and 4 Fe at 2.81 Å [cuboctahedron]", "Pd2": "8 Pd (4 at 2.81 and 4 at 2.82 Å) and 4 Sn at 2.84 Å [cuboctahedron]", "Pd3": "4 Sn at 2.81 Å and 8 Pd (4 at 2.82 and 4 at 2.84 Å) [cuboctahedron]", "Pd4": "2 Fe at 2.72 Å, 8 Pd (2 at 2.72, 4 at 2.81 and 2 at 2.84 Å) and 2 Sn at 2.83 Å [cuboctahedron]", "Sn": "12 Pd (4 at 2.81, 4 at 2.83 and 4 at 2.84 Å) [cuboctahedron]"}, "shortest_distances_of_other_pairs_Å": {"Fe–Sn": 3.87, "Fe–Fe": 3.97, "Sn–Sn": 3.97}, "lowest_mixture_of_other_formulas": [{"formula": "Pd3Sn", "space_group": "Pm-3m", "share_of_atoms": 0.667, "formation_energy_eV_per_atom": -0.5, "structure_is_from": "the Materials Project"}, {"formula": "Fe2Pd7", "space_group": "Fmmm", "share_of_atoms": 0.25, "formation_energy_eV_per_atom": -0.157, "structure_is_by_analogy": true}, {"formula": "FePd2", "space_group": "I4/mmm", "share_of_atoms": 0.083, "formation_energy_eV_per_atom": -0.161, "structure_is_from": "Alexandria"}], "energy_above_that_mixture_meV_per_atom": 17}, "structure": {"cell": {"a": 3.969, "c": 11.799}, "sites": [["Fe", "1a", 0, 0, 0], ["Pd", "1c", 0.5, 0.5, 0], ["Pd", "2e", 0, 0.5, 0.5], ["Pd", "2h", 0.5, 0.5, 0.3299], ["Pd", "4i", 0, 0.5, 0.1575], ["Sn", "2g", 0, 0, 0.3281]], "relaxed_in": "r²SCAN", "before_relaxation": {"source": "a calculated one from the Alexandria database", "space_group": "P4/mmm", "cell": {"a": 4.006, "c": 11.891}, "sites": [["Fe", "1a", 0, 0, 0], ["Pd", "1c", 0.5, 0.5, 0], ["Pd", "2e", 0, 0.5, 0.5], ["Pd", "2h", 0.5, 0.5, 0.3299], ["Pd", "4i", 0, 0.5, 0.1574], ["Sn", "2g", 0, 0, 0.3276]]}}, "notes_on_the_results": {"notes": ["The formation energy is relative to ferromagnetic bcc Fe, fcc Pd (ferromagnetic in r²SCAN, unlike the real metal; the moments lower that metal by about 10 meV per Pd atom) and grey Sn."]}, "run_times": {"relaxation_and_ground_state": ["The learned potential PET-OMat, first guess at the structure, which DFT may not use (12 atoms): 9 s on 4 vCPUs (AMD EPYC).", "r²SCAN single point, 3 runs (12 atoms): from 11 s (50 k-points, spin-polarised) to 26 s (256 k-points, spin-polarised, light settings) on 4 vCPUs (AMD EPYC), summing to 50 s.", "r²SCAN single point, 9 runs (spin-polarised): from 15 s (12 atoms, 486 k-points) to 84 s (48 atoms, 64 k-points, light settings) on 16 vCPUs (AMD EPYC), summing to 4.5 min.", "r²SCAN relaxation (12 atoms, 196 k-points, spin-polarised, 5 steps): 16 s on 16 vCPUs (AMD EPYC).", "r²SCAN single point with band energies (12 atoms, 648 k-points, bands at 126 k-points, spin-polarised): 31 s on 16 vCPUs (AMD EPYC).", "r²SCAN single point with density of states (12 atoms, 150 k-points, 1,200-point k-mesh for the density of states, spin-polarised): 21 s on 16 vCPUs (AMD EPYC).", "r²SCAN+SOC single point with density of states (12 atoms, 150 k-points, 1,200-point k-mesh for the density of states): 52 s on 16 vCPUs (AMD EPYC).", "Together these used 1.8 vCPU-hours."]}}